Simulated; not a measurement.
{"formula": "BiSe2", "space_group": "C2/m", "property": "point defect", "of": {"defect": "interstitial H"}, "method": {"name": "r²SCAN+rVV10 supercell at one k-point, searched from several starting structures in PBEsol, corrected for its size, and set against HSE06's band edges", "program": "VASP 6.6.1, with our DFT code for the band edges and the permittivity, and pydefect 0.10.1 for the correction"}, "notes": ["H₂ is taken as no richer than at 1000 K and 1 bar, and all else is at 0 K.", "Only its likeliest places were calculated, so a lower one may have been missed. Only the nearest neighbours are listed, so longer bonds may be left out.", "The remaining notes are on the crystal's structure and ground state.", "A crystal with this formula and space group has been made, but this one began from another, predicted structure, and needn't have the same arrangement of atoms.", "The ground state's two gaps alone don't show whether spin–orbit coupling has inverted the bands.", "Without spin–orbit coupling, the gap in r²SCAN+rVV10 of a compound of Pb, Bi or Po can be far wider than the real one, as it is in PbTe and Bi₂Te₃.", "With spin–orbit coupling a gap in r²SCAN+rVV10 is usually too narrow, unless the bands are inverted, so it needn't be nearer the real one than the gap without."], "caution": "Some of these results are doubtful; see the notes after them.", "values": {"host_band_gap_eV": 0.79, "stable_charges": [1, -1], "transition_levels": [{"charges": "+1/-1", "above_valence_band_eV": 0.62, "below_conduction_band_eV": 0.17}], "formation_energy_with_fermi_level_at_valence_band_top_eV": {"+1": 0.54, "-1": 1.78}, "formation_energy_with_fermi_level_in_mid_gap_eV": 0.94, "growth_for_these_energies": {"favours_the_defect": "most", "chemical_potentials_from_elements_at_0_K_eV": {"H": -0.71}, "in_equilibrium_with": ["H₂ gas at 1000 K and 1 bar"]}}, "structure": {"cell": {"a": 10.944, "b": 4.174, "c": 9.276, "beta": 127.7}, "sites": [["Bi", "4i", 0.0419, 0, 0.3251], ["Se", "4i", 0.3126, 0, 0.3795], ["Se", "4i", 0.4181, 0, 0.0426]], "relaxed_in": "r²SCAN+rVV10", "starting_structure": "a calculated one from the Alexandria database"}, "ground_state": {"method": "r²SCAN+rVV10", "program": "our DFT code", "energy_above_hull_meV_per_atom": 41, "magnetic_order": "none"}, "notes_on_the_results": {"notes": ["Charges from +1 to −1 were calculated, in a supercell of 48 atoms whose images lie 10.9 Å apart. There, at one mean-value k-point, away from Γ, VASP relaxed 14 defect structures with PBEsol, and then, with r²SCAN+rVV10, the best at each charge that the defect held. A relaxation stops, often at its first step in the second functional, once it is predicted to gain under 4 meV more in the first or 8 meV in the second, and that gain is counted. One that runs out of steps may have up to 50 meV left. The size correction (after Kumagai and Oba) uses a static permittivity of 16 to 101 by axis, from our DFT code's perturbation theory with r²SCAN. That functional gives this crystal a direct gap of only 0.54 eV, so the permittivity is a rough one, from a coarse k-mesh that avoids the points of high symmetry.", "Aligned by the mean electrostatic potential, HSE06's valence-band top lies 0.18 eV below r²SCAN+rVV10's, and its conduction-band bottom 0.11 eV above r²SCAN+rVV10's, whose gap is 0.50 eV with the supercell's settings. These values leave out spin–orbit coupling, which narrows the ground state's gap by 0.36 eV. Unless it is said below, a deep level stays put while those edges move, so its depth changes by that edge's shift.", "The level (+1/−1) takes more than one electron at once (negative U), and there the charge 0 lies 0.17 eV higher by a hydrogen-like estimate.", "At a charge of +1, it has 1 Se at 1.51 Å. At a charge of −1, it has 1 Se at 1.51 Å.", "H is bonded at −1 as it is at +1, so it isn't a hydride there, and the two electrons are on the host.", "The remaining notes are on the crystal's structure and ground state.", "Another structure of this formula, one from the Materials Project in space group C2/m too but with its atoms arranged differently, lies 26 meV per atom below the crystal."], "on_the_method": {"known_error": "This sort of defect wasn't checked systematically, but donors' levels deeper than 0.1 eV were 0.4 eV from measured ones on average, and anion vacancies' 0.6 eV; formation energies were 0.5 eV off for Schottky and Frenkel pairs, nearly all in halides, and a like calculation of neutral oxygen vacancies was 0.8 eV off."}}, "run_times": {"this_property": ["Our DFT code, r²SCAN single point, 2 runs (6 atoms): 7 s (72 k-points) and 15 s (240 k-points) on 4 vCPUs (AMD EPYC).", "Our DFT code, r²SCAN single point with band energies (6 atoms, 160 k-points, bands at 226 k-points): 12 s on 16 vCPUs (AMD EPYC).", "Our DFT code, r²SCAN single point with band energies, 2 runs (6 atoms, 160 k-points): 14 s (bands at 60 k-points) and 18 s (bands at 101 k-points) on 4 vCPUs (AMD EPYC).", "Our DFT code, HSE06 single point with band energies (6 atoms, 108 k-points, bands at 9 k-points): 2.4 min on 16 vCPUs (Intel Xeon).", "Our DFT code, r²SCAN single point with band energies (6 atoms, 135 k-points, bands at 4 k-points): 14 s on 4 vCPUs (Intel Xeon).", "Our DFT code, r²SCAN DFPT permittivity and Born charges with their ground state (6 atoms, 60 k-points): 2.0 min on 16 vCPUs (Intel Xeon).", "Our DFT code, r²SCAN DFPT Γ-point phonons with their ground state (6 atoms, 60 k-points): 3.4 min on 16 vCPUs (Intel Xeon).", "pydefect, finite-size charge corrections, 17 runs: 2 to 4 s each on 4 vCPUs (Intel Xeon), summing to 46 s.", "Its runs, timed or not, include those on the perfect crystal, and any on an element, but not those behind its hull of competing phases."]}}